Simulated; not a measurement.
{"formula": "Ca3Ta3MoN8", "space_group": "R-3m", "property": "relaxed structure and formation energy", "method": {"name": "r²SCAN", "program": "dft", "known_error": "On compounds other than oxides and halides in our tests, it missed measured formation enthalpies by 0.06 eV per atom and volumes by 1.6% on average. Its competing phases and elements may have used any of our builds. Put on one zero, their energies agreed within 0.13 meV per atom in nine of ten, but about one magnetic run in fifty ended in another state."}, "notes": ["A learned potential took the relaxation's first steps, and DFT finished it. No distortion of lower symmetry was looked for, except any that an order of spins or orbitals brings, so the crystal may be unstable against one.", "The values with spin–orbit coupling rest on a further run, with no atom moved and the spins started along c. All the others leave it out.", "The hull is built from a list of measured and predicted phases of these elements, in the same method. Most of those were relaxed by a learned potential and then loosely by DFT, which in a few left the potential's cell as it was.", "In our tests the cohesive energies of 22 transition metals missed by 0.4 eV per atom on average, and a compound carries its elements' errors in proportion.", "The states at the Fermi level are averaged over about 0.1 eV.", "A label such as N1 counts that element's sites, in the structure's order.", "The formation energy is relative to fcc Ca, bcc Ta, bcc Mo and N₂ molecules.", "Our list of phases has no other structure of this formula, so none was compared.", "r²SCAN can give a metal moments that are too large, or that the real one lacks, and can choose the wrong order."], "structure": {"cell": {"a": 6.238, "c": 16.745}, "sites": [["Ca", "9d", 0.5, 0, 0.5], ["Ta", "9e", 0.5, 0, 0], ["Mo", "3a", 0, 0, 0], ["N", "6c", 0, 0, 0.2625], ["N", "18h", 0.1644, 0.8356, 0.5994]], "relaxed_in": "r²SCAN", "before_relaxation": {"source": "a calculated one from the Alexandria database", "space_group": "R-3m", "cell": {"a": 6.248, "c": 16.888}, "sites": [["Ca", "9d", 0.5, 0, 0.5], ["Ta", "9e", 0.5, 0, 0], ["Mo", "3a", 0, 0, 0], ["N", "6c", 0, 0, 0.2619], ["N", "18h", 0.166, 0.834, 0.5989]]}}, "values": {"formation_energy_eV_per_atom": -1.235, "energy_above_hull_meV_per_atom": 91, "cohesive_energy_eV_per_atom": 6.17, "band_gap_eV": 0.0, "states_at_fermi_level_per_eV_per_atom": 0.24, "unenhanced_sommerfeld_coefficient_mJ_per_K2_per_mol_of_atoms": 0.57, "density_g_per_cm3": 7.69, "volume_Å3_per_atom": 12.54, "magnetic_order": "antiferromagnetic", "kind_of_order_is_decided_in_this_method": true, "net_moment_μB_per_formula_unit": 0.0, "formation_energy_with_spin_orbit_eV_per_atom": -1.231, "band_gap_with_spin_orbit_eV": 0.0, "states_at_fermi_level_with_spin_orbit_per_eV_per_atom": 0.24, "dimensions_of_bonding": 3, "is_polar": false, "nearest_neighbours_Å": {"Ta–N": 2.11, "Mo–N": 2.14, "Ca–N": 2.41}, "neighbours": {"Ca": "6 N (2 at 2.41 and 4 at 2.46 Å) [CaN₆ octahedron, angles 80 to 100°]", "Ta": "6 N (4 at 2.11 and 2 at 2.16 Å), 4 Ta at 3.12 Å and 2 Mo at 3.12 Å [TaN₆ octahedron, angles 86 to 94°]", "Mo": "6 N at 2.14 Å and 6 Ta at 3.12 Å [MoN₆ octahedron, angles 85 to 95°]", "N1": "3 Ta at 2.16 Å and 3 Ca at 2.41 Å", "N2": "2 Ta at 2.11 Å, 1 Mo at 2.14 Å and 2 Ca at 2.46 Å"}, "shortest_distances_of_other_pairs_Å": {"Ca–Ca": 3.12, "Ca–Ta": 3.32, "Ca–Mo": 3.32}, "lowest_mixture_of_other_formulas": [{"formula": "CaTa2N4", "space_group": "Cmcm", "share_of_atoms": 0.467, "formation_energy_eV_per_atom": -1.394, "structure_is_from": "OQMD"}, {"formula": "CaMoN2", "space_group": "P6_3/mmc", "share_of_atoms": 0.267, "formation_energy_eV_per_atom": -1.082, "structure_is_by_analogy": true}, {"formula": "Ca2TaN3", "space_group": "Cmc2_1", "share_of_atoms": 0.2, "formation_energy_eV_per_atom": -1.48, "structure_is_by_analogy": true}, {"formula": "TaN", "space_group": "P-62m", "share_of_atoms": 0.067, "formation_energy_eV_per_atom": -1.359, "structure_is_from": "the Materials Project"}], "energy_above_that_mixture_meV_per_atom": 91}, "notes_on_the_results": {"notes": ["Through its 6 N, Ca shares edges with 4 Ca, 4 Ta and 2 Mo, and corners with 6 Ta. Through its 6 N, Ta shares edges with 4 Ca, 4 Ta and 2 Mo, and corners with 6 Ca. Through its 6 N, Mo shares edges with 6 Ca and 6 Ta."]}, "run_times": {"relaxation_and_ground_state": ["The learned potential PET-MAD, first guess at the structure, which DFT may not use (15 atoms): 13 s on 4 vCPUs (AMD EPYC).", "r²SCAN single point, 3 runs (15 atoms): from 13 s (4×4×4 k-mesh, spin-polarised) to 24 s (100 k-points, spin-polarised, light settings) on 4 vCPUs (Intel Xeon), summing to 61 s.", "r²SCAN single point, 12 runs (spin-polarised): from 8 s (15 atoms, 400 k-points, light settings) to 54 s (30 atoms, 256 k-points) on 16 vCPUs, summing to 4.9 min.", "r²SCAN relaxation, 5 runs (spin-polarised): from 17 s (15 atoms, 6×6×6 k-mesh, 7 steps) to 64 s (30 atoms, 96 k-points, 5 steps) on 16 vCPUs, summing to 2.9 min.", "r²SCAN single point with band energies (30 atoms, 256 k-points, bands at 192 k-points, spin-polarised): 2.2 min on 16 vCPUs (Intel Xeon).", "r²SCAN single point with density of states (30 atoms, 75 k-points, 600-point k-mesh for the density of states, spin-polarised): 64 s on 16 vCPUs (Intel Xeon).", "r²SCAN+SOC single point with density of states (30 atoms, 75 k-points, 600-point k-mesh for the density of states): 6.2 min on 16 vCPUs (Intel Xeon).", "Together these used 4.7 vCPU-hours."]}}